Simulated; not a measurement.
{"formula": "Y2PtGa3", "space_group": "Fmmm", "property": "electric field gradients and quadrupole couplings", "method": {"name": "r²SCAN", "program": "dft", "known_error": "These runs use's own PAW data, which differ from the ground state's."}, "notes": ["The gradients are for atoms at rest. Vzz is the tensor's principal value of largest size. A coupling is the size of eQVzz/h, for the isotope's tabulated quadrupole moment Q (Stone, IAEA, INDC(NDS)-0833, 2021). A site's number counts its element's sites in the structure's order.", "Spin–orbit coupling is left out, which can move the gradients at and beside Pt. In our tests it moved some heavy elements' by next to nothing, and Bi's in Bi₂Se₃ by over half.", "We haven't compared a gradient at Pt with measurement, so the known error doesn't cover it."], "caution": "Some of these results are doubtful; see the notes after them.", "values": {"sites": {"Y1": {"Vzz_1e21_V_per_m2": 2.53, "asymmetry": 0.06}, "Y2": {"Vzz_1e21_V_per_m2": 1.99, "asymmetry": 0.64}, "Pt": {"Vzz_1e21_V_per_m2": 38.8, "asymmetry": 0.05, "Vzz_axis": "along a"}, "Ga1": {"Vzz_1e21_V_per_m2": 9.81, "asymmetry": 0.46, "isotope": "69Ga", "quadrupole_coupling_size_MHz": 40.6, "highest_NQR_line_MHz": 21.0}, "Ga2": {"Vzz_1e21_V_per_m2": 8.25, "asymmetry": 0.49, "isotope": "69Ga", "quadrupole_coupling_size_MHz": 34.1, "highest_NQR_line_MHz": 17.7}}}, "structure": {"cell": {"a": 7.346, "b": 8.738, "c": 15.114}, "sites": [["Y", "8f", 0.25, 0.25, 0.25], ["Y", "8g", 0.2394, 0, 0], ["Pt", "8i", 0, 0, 0.1668], ["Ga", "8i", 0, 0, 0.3339], ["Ga", "16m", 0, 0.249, 0.4169]], "relaxed_in": "r²SCAN", "starting_structure": "a guess, made by putting other elements into a known structure and scaling its cell"}, "ground_state": {"method": "r²SCAN", "program": "dft", "energy_above_hull_meV_per_atom": 31, "magnetic_order": "none"}, "notes_on_the_results": {"notes": ["By Löwdin's projections in the DFT code, Pt's d orbitals hold 8.98 electrons, and dxy + dx²−y² − (dxz + dyz)/2 − dz² is −0.10, with z along the axis of Vzz. These counts move charge from anions to cations, so they compare only between sites with like neighbours, and to about 0.03 electron. A positive imbalance makes Vzz more positive, but uneven p orbitals, which aren't counted, often outweigh it.", "The gradient at Pt is what is left of large parts that cancel.", "At Y1, Y2, Ga1 and Ga2, a coarser mesh of k-points may change the gradient by up to a quarter, or by 0.04 × 10²¹ V/m² where it is small."]}, "run_times": {"this_property": ["r²SCAN single point with electric field gradients (12 atoms, 720 k-points): 97 s on 4 vCPUs (Intel Xeon).", "r²SCAN single point with electric field gradients on a coarser k-mesh as a check (12 atoms, 384 k-points): 76 s on 4 vCPUs (Intel Xeon).", "r²SCAN single point (12 atoms, 384 k-points): 25 s on 16 vCPUs (Intel Xeon).", "Together these used 18 vCPU-minutes."]}}